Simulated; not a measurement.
{"formula": "Y4MnOS6", "space_group": "P6_3mc", "property": "dielectric response", "method": {"name": "r²SCAN finite displacements for the vibrations and the Born charges, by forces and Berry phases, and HSE06 perturbation theory for the electronic permittivity, at 0 K, in its magnetic order", "program": "dft", "known_error": "In our tests of this method on magnetic insulators in which HSE06 gave a value, most of them with a U, the electronic permittivity was typically 5% from the measured one (12 crystals, whose mean errors reached 10%), and the static one typically 7% (15, many measured at room temperature, whose mean errors reached 21%)."}, "notes": ["Perturbation theory here doesn't take r²SCAN with spin, so the electronic permittivity is HSE06's, on the same structure.", "The indices and the reflectance, at normal incidence, hold well below the gap and above the vibrations, and the polarisability is by Clausius and Mossotti's relation. A single permittivity is a mean over directions, and the single index and the reflectance follow from the mean electronic permittivity. The principal indices are listed lowest first, and the birefringence is their spread.", "Tensors have x along a and y in the plane of a and b, and a Born tensor is that of the atom at its site's listed position, with a row for each direction of the field. An element's sites are numbered in the structure's order.", "The listed frequencies are harmonic, at Γ and transverse, with each degenerate set given once. Stability away from Γ wasn't calculated.", "The static permittivity is for a cell that keeps its shape, so it leaves out any part from a piezoelectric strain.", "The remaining notes are on the crystal's structure and ground state.", "r²SCAN can choose the wrong magnetic order, or give one to a crystal that really has none."], "caution": "Some of these results are doubtful; see the notes after them.", "values": {"static_permittivity": 20.7, "electronic_permittivity": 6.46, "ionic_permittivity": 14.3, "refractive_index": 2.54, "principal_refractive_indices": [2.53, 2.53, 2.566], "birefringence": 0.036, "reflectance_below_the_gap": 0.19, "electronic_polarisability_Å3_per_formula_unit": 36.1, "static_permittivity_tensor": [[21.6, 0, 0], [0, 21.6, 0], [0, 0, 19.0]], "electronic_permittivity_tensor": [[6.4, 0, 0], [0, 6.4, 0], [0, 0, 6.58]], "born_charges_e": [{"site": "Y1", "mean": 4.23, "tensor": [[4.15, 0, 0], [0, 4.15, 0], [0, 0, 4.4]]}, {"site": "Y2", "mean": 4.01, "tensor": [[4.18, -0.2, 0.34], [-0.2, 3.94, -0.2], [0.12, -0.07, 3.92]]}, {"site": "Mn", "mean": 2.37, "tensor": [[2.05, 0, 0], [0, 2.05, 0], [0, 0, 3.02]]}, {"site": "O", "mean": -3.22, "tensor": [[-3.19, 0, 0], [0, -3.19, 0], [0, 0, -3.27]]}, {"site": "S1", "mean": -2.53, "tensor": [[-2.58, 0.14, -0.31], [0.14, -2.42, 0.18], [-0.03, 0.02, -2.6]]}, {"site": "S2", "mean": -2.61, "tensor": [[-2.54, -0.04, -0.07], [-0.04, -2.59, 0.04], [-0.15, 0.09, -2.7]]}], "infrared_active_frequencies_cm-1": [78, 102, 113, 119, 175, 182, 183, 197, 206, 223, 227, 241, 247, 276, 280, 298, 301, 425, 432], "permittivity_that_each_adds": [2.15, 0.07, 0.0, 0.01, 0.04, 4.56, 0.06, 3.28, 2.19, 0.42, 0.51, 0.01, 0.16, 0.12, 0.02, 0.03, 0.01, 0.39, 0.25], "other_optical_frequencies_cm-1": [20, 65, 89, 92, 94, 102, 126, 149, 157, 165, 184, 203, 204, 210, 220, 224, 249, 254, 254, 263, 267, 269, 281, 299, 328, 429, 433], "highest_polar_longitudinal_frequency_cm-1": 470}, "structure": {"cell": {"a": 9.089, "c": 6.547}, "sites": [["Y", "2b", "1/3", "2/3", 0], ["Y", "6c", 0.2001, 0.7999, 0.4685], ["Mn", "2a", 0, 0, 0.2978], ["O", "2b", "1/3", "2/3", 0.3418], ["S", "6c", 0.1274, 0.8726, 0.0728], ["S", "6c", 0.4663, 0.5337, 0.745]], "relaxed_in": "r²SCAN", "starting_structure": "a guess, made by putting other elements into another crystal's structure, and relaxing or resizing it with learned potentials"}, "ground_state": {"method": "r²SCAN", "program": "dft", "energy_above_hull_meV_per_atom": 53, "magnetic_order": "antiferromagnetic"}, "notes_on_the_results": {"notes": ["Of the 14.3 that the ions add to the mean permittivity, 4.56 comes from the vibration at 182 cm⁻¹ (kinetic energy 64% S and 29% Y), 3.28 from that at 197 cm⁻¹ (69% S and 22% Y) and 2.19 from that at 206 cm⁻¹ (80% S and 12% Y). The lowest vibration that adds 0.1 or more is at 78 cm⁻¹ (76% Y and 22% S), and adds 2.15. The polar vibrations' mean frequency, weighted by what each adds and taken over inverse squares, is 147 cm⁻¹.", "The lowest optical vibration's kinetic energy is 80% Y and 20% S, and the highest one's 91% O.", "The lowest vibration at Γ, at 20 cm⁻¹, is too near zero to tell whether the crystal would distort.", "For comparison, the crystal was relaxed again and calculated wholly in PBEsol, with a U of 3.9 eV on Mn. Its volume there is 3.2% smaller. Its gap on the k-mesh is then 2.32 eV. That gives a mean electronic permittivity of 7.82 and a static one of 21.1, with the lowest vibration at 23 cm⁻¹. That relaxation, and any run in PBEsol with phonons or Berry phases, count in this record's times, but not in its values.", "The remaining notes are on the crystal's structure and ground state.", "Without a U, the gap in r²SCAN of a compound with moments on an open d shell can be several times too narrow."]}, "run_times": {"this_property": ["r²SCAN finite-difference Γ-point phonons with their ground state (24 atoms, 36 k-points, spin-polarised): 13 min on 16 vCPUs (Intel Xeon).", "r²SCAN single point with Berry-phase polarisation, 19 runs (24 atoms, 80 k-points, spin-polarised): 14 to 90 s each on 16 vCPUs, summing to 14 min.", "HSE06 single point (24 atoms, 12 k-points, spin-polarised): 1.8 min on 16 vCPUs (Intel Xeon).", "HSE06 DFPT permittivity and Born charges with their ground state (24 atoms, 12 k-points, further k-points of its own for the field's response, spin-polarised): 8.1 min on 32 vCPUs (Intel Xeon).", "PBEsol+U single point (24 atoms, 36 k-points, spin-polarised): 22 s on 4 vCPUs (AMD EPYC).", "PBEsol+U single point (24 atoms, 150 k-points, spin-polarised): 25 s on 16 vCPUs (AMD EPYC).", "PBEsol+U relaxation (24 atoms, 36 k-points, spin-polarised, 6 steps): 20 s on 16 vCPUs (AMD EPYC).", "PBEsol+U single point with band energies, 2 runs (24 atoms, 150 k-points, spin-polarised): 49 s (bands at 58 k-points) and 55 s (bands at 73 k-points) on 16 vCPUs (AMD EPYC).", "PBEsol+U DFPT Γ-point phonons, permittivity and Born charges with their ground state (24 atoms, 36 k-points, further k-points of its own for the field's response, spin-polarised): 3.2 min on 16 vCPUs (Intel Xeon).", "Together these used 14 vCPU-hours."]}}